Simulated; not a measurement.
{"step": "MoH2Cp2* + H* → MoHCp2* + H2*", "abbreviations": {"Cp": "cyclopentadienyl, C5H5"}, "face": "Mo₅Si₃(110)", "about": "Part of a network of reactions for the thermal atomic layer deposition of Mo5Si3 on itself. The slab was cut from the crystal at rev-vdW-DF2's lattice (a = 9.661, c = 4.905 Å), and is 6.8 Å thick, with its lowest 39% of atoms held and Si outermost. In rev-vdW-DF2 it had the lowest surface energy of 18 endings of 3 low-index faces that aren't polar, each in its smallest cell, at chemical potentials midway between those of the film's equilibria with its two neighbouring solids. In rev-vdW-DF2's tests of this slab with Cl, CO and an adatom, a finer k-mesh than the energies' moved an energy of adsorption by up to 0.01 eV (0.7%), a wider cell (where the site was the same) by 0.010 eV (0.5%), and more held layers by 0.11 eV (5.8%), where the percentages are of those energies' mean size.", "method": "Plane-wave PAW DFT in our DFT code. rev-vdW-DF2 made the structures and vibrations, from starts that learned potentials proposed, and r²SCAN+rVV10, optB88-vdW and RPBE are single points on those structures. optB88-vdW is close kin to rev-vdW-DF2, so their agreement shows little, and RPBE has no dispersion, so it binds large fragments too weakly. A star marks what is adsorbed. Each fragment is alone in its cell on a clean face, where a film that grows is crowded and rough. Energies are electronic, with no zero-point energy unless they say so. The slab is Mo50Si40, with its lowest 35 atoms held, in a cell of 1.68 nm² by 25 Å, with a dipole correction. Its k-mesh is 2×2 shifted for structures and 3×3 shifted for energies, which are extrapolated from a Gaussian smearing of 0.2 eV. Each energy had a search for lower electronic states. rev-vdW-DF2's also tested for a magnet, and the other methods have spin only where it found one. Wavenumbers are with the slab held still, so by the reduced mass the stretch of a bond to one of its atoms is too low, by up to about half where that atom is much the lighter. Reactants and products are each at their lowest found, and apart, from runs that aren't among those timed here. For a metal complex that any cycle doses, a whole silane, H2, O2, O3 and N2O, that is only among the forms in which it lands from the gas. Atoms count as bonded within 1.22 times the sum of their covalent radii plus 0.1 Å, and hollows of different stacking aren't told apart.", "search": "The learned potential PET-MAD began 18 scans and 40 guesses with the bonds half made, and refined the lowest, which it also tried at 24 other places. Another learned potential climbed from 32 copies of the lowest tops. DFT tried 2 of the lowest paths, and a lower one may exist. Moves between sites and conformers are taken to be faster than the step. One calculator jumped between all these structures, which is the likely cause of any warning on its trajectory's energy.", "known_errors": ["Against 15 barriers of small molecules on Ru, Rh, Ir and NiAl, derived from measurements (three are those of functionals that match molecular beams, one of them RPBE), the mean absolute error was 0.41 eV (46% of the mean size) in rev-vdW-DF2, 0.50 (55%) in r²SCAN+rVV10, 0.35 (39%) in optB88-vdW and 0.16 (18%) in RPBE. On average rev-vdW-DF2 put the 7 from the gas 0.56 eV (77%) too low, the 5 splittings on the surface 0.29 eV (31%) too low and the 3 recombinations 0.28 eV (22%) too high. In rev-vdW-DF2, 29 differences between them of over 0.2 eV (0.87 on average) were 58% off, and 86% had the right sign. So rev-vdW-DF2 missed our pass mark (0.2 eV and 25%, with differences under 50% off and 85% right in sign). RPBE met it. Trends between faces are barely tested. No measured case had a halogen, a precursor or a large ligand, or was on Mo or a silicide.", "In all 26 whole reactions that were checked against tabulated enthalpies (of metal halides, carbonyls and RuO₄), all four methods put the way from the gaseous precursor to the film too far uphill, by a mean 1.6 to 1.9 eV a molecule (47% to 57% of the mean size). Their spread doesn't show this error, and how it's shared among the steps is unknown.", "A random 162 steps were searched again on PET-MAD alone, about three times as hard and from another seed. In rev-vdW-DF2 its top was over 0.1 eV lower (about 14% of a typical barrier) in 24, and that much higher in 11. Only 10 of the lower ones were converged saddles that lead to the products, and those were at most 0.5 eV lower.", "As a test of the program alone, VASP made r²SCAN+rVV10 single points on the same structures for 1099 steps of smaller fragments without spin. Its barriers differed from our DFT code's by a mean 0.004 eV (0.6% of their mean size), and by at most 0.03."], "outcome": "The top is a saddle that was converged on DFT's forces, with a negative curvature along its mode. DFT relaxations from its two sides gave the structures before and after it. Those could stop at 0.05 eV/Å, so either may be a shelf and no true minimum.", "top_above_the_reactants_eV": {"r²SCAN+rVV10": 1.84, "RPBE": 1.59}, "reaction_energy_eV": {"rev-vdW-DF2": 0.18, "r²SCAN+rVV10": 0.26, "optB88-vdW": 0.26, "RPBE": 0.07, "range": "0.19 eV, 99% of their mean size (0.08 eV without RPBE)", "signs": "agree"}, "rates": {"about": "By transition-state theory, at kT/h over the highest in free energy of the top and the two sides, with no tunnelling, diffusion or count of equivalent paths. Where two fragments meet, a constant is per site, and is to be multiplied by both coverages. The adsorbate's atoms vibrate harmonically on a rigid slab, with imaginary modes and those under 50 cm⁻¹ raised to that, which understates the entropy of what is loosely bound.", "°C": [200, 300, 400], "forward": {"rev-vdW-DF2_zero_point_change_to_the_top_eV": -0.06, "rev-vdW-DF2_prefactor_over_the_top_at_300_°C_per_s": "1.1e+13", "log10_rate_constant_per_s": {"rev-vdW-DF2": [-4.4, -1.3, 0.9], "r²SCAN+rVV10": [-6.0, -2.6, -0.2], "optB88-vdW": [-4.3, -1.2, 1.0], "RPBE": [-3.3, -0.4, 1.7], "range": [2.7, 2.2, 1.9], "range_without_RPBE": [1.7, 1.4, 1.2]}}, "backward": {"rev-vdW-DF2_zero_point_change_to_the_top_eV": 0.06, "rev-vdW-DF2_prefactor_over_the_top_at_300_°C_per_s": "4.0e+10", "log10_rate_constant_per_s": {"rev-vdW-DF2": [-6.1, -3.3, -1.3], "r²SCAN+rVV10": [-6.8, -3.9, -1.9], "optB88-vdW": [-5.1, -2.5, -0.6], "RPBE": [-6.1, -3.3, -1.4], "range": [1.7, 1.4, 1.3], "range_without_RPBE": [1.7, 1.4, 1.3]}}}, "in_rev-vdW-DF2": {"apart": {"MoH2Cp2*": "H to 1 Mo (×2)", "H*": "H to 2 Mo", "MoHCp2*": "Mo to 1 Mo and 2 Si; C to 2 Mo; H to 1 Mo", "H2*": "no bond to the slab"}, "along_the_path": {"before": {"eV_against_the_top_on_the_structures_mesh": -1.32, "parting_Mo1–H22_Å": 1.82, "forming_H22–H24_Å": 2.59, "bonded": "H to 1 Mo (×2); H to 1 Si"}, "top": {"eV_against_the_top_on_the_structures_mesh": 0.0, "parting_Mo1–H22_Å": 2.15, "forming_H22–H24_Å": 0.91, "bonded": "H to 1 Mo"}, "after": {"eV_against_the_top_on_the_structures_mesh": -0.65, "parting_Mo1–H22_Å": 4.49, "forming_H22–H24_Å": 0.75, "bonded": "Mo to 2 Mo; H to 1 Mo"}}, "at_the_top": {"bonds_to_the_slab_Å": {"H23–Mo(s)": [1.88]}, "own_bonds_Å": {"Mo1–C2": 2.32, "Mo1–C4": 2.32, "C2–C4": 1.42, "Mo1–C6": 2.28, "C4–C6": 1.42, "Mo1–C8": 2.3, "C6–C8": 1.44, "Mo1–C10": 2.35, "C2–C10": 1.43, "C8–C10": 1.42, "Mo1–C12": 2.31, "Mo1–C14": 2.31, "C12–C14": 1.43, "Mo1–C16": 2.35, "C14–C16": 1.42, "Mo1–C18": 2.3, "C16–C18": 1.43, "Mo1–C20": 2.3, "C12–C20": 1.43, "C18–C20": 1.43, "Mo1–H22": 2.15, "Mo1–H23": 1.82}, "bader_charge_e": -0.0, "bader_charges_e": {"Mo1": 1.17, "C2": -0.14, "C4": -0.12, "C6": -0.13, "C8": -0.13, "C10": -0.13, "C12": -0.12, "C14": -0.13, "C16": -0.14, "C18": -0.14, "C20": -0.12}, "work_function_eV": {"clean": 4.94, "with_it": 3.72}, "d_band_centre_of_the_bonded_atoms_when_clean_eV": -0.32, "largest_move_of_a_slab_atom_Å": 0.15, "wavenumbers_cm-1": "369i 47 58 67 74 99 103 111 183 197 296 318 348 363 369 401 478 511 570 578 582 585 717 751 763 786 804 810 813 817 821 833 843 849 876 882 891 906 978 983 997 1002 1005 1010 1041 1045 1048 1050 1112 1113 1237 1238 1353 1353 1357 1362 1396 1396 1415 1417 1637 1806 3103 3129 3133 3136 3141 3145 3149 3152 3157 3162", "structure_Å": "Mo1 0.00 0.00 2.52; C2 -1.66 -1.59 2.23; H3 -1.74 -2.22 1.34; C4 -0.94 -1.94 3.40; H5 -0.38 -2.85 3.57; C6 -1.12 -0.86 4.32; H7 -0.71 -0.82 5.33; C8 -1.97 0.12 3.70; H9 -2.29 1.06 4.16; C10 -2.33 -0.34 2.41; H11 -3.00 0.14 1.72; C12 0.92 1.16 4.29; H13 0.54 1.07 5.30; C14 0.47 2.12 3.32; H15 -0.29 2.88 3.46; C16 1.26 1.94 2.16; H17 1.23 2.56 1.27; C18 2.14 0.84 2.38; H19 2.86 0.45 1.66; C20 1.94 0.36 3.71; H21 2.50 -0.44 4.19; H22 1.44 -1.58 2.34; H23 0.52 -0.80 0.97; H24 2.07 -2.07 1.91; Mo(s) 0.40 -1.05 -0.88"}}, "notes": ["MoH2Cp2* is taken as it lands from the gas, with no full bond from its Mo to the slab. A form with one may be much lower, and may be the one in which it lands on another face.", "Whatever has over nine atoms other than H is in a wider cell than the rest. Each energy is taken against its own cell's clean slab."], "run_times": ["a search for a fragment's poses with the learned potential PET-MAD (113 atoms): 1,590 s on 16 vCPUs (AMD EPYC).", "a search for a step's saddles with the learned potential PET-MAD (114 atoms): 6,037 s on 16 vCPUs (Intel Xeon).", "rev-vdW-DF2 search for a saddle and its ends in our DFT code, with the learned potential PET-MAD choosing the steps, 2 runs (114 atoms): 2,072 to 4,618 s each on 16 vCPUs (AMD EPYC, Intel Xeon).", "rev-vdW-DF2 relaxation of a slab in our DFT code (90 atoms): 49 s on 16 vCPUs (AMD EPYC).", "rev-vdW-DF2 single point on a slab in our DFT code, with a search for lower electronic states, 3 runs (90 to 114 atoms): 79 to 2,252 s each on 16 vCPUs (AMD EPYC, Intel Xeon).", "r²SCAN+rVV10 single point on a slab in our DFT code, with a search for lower electronic states, 2 runs (90 to 114 atoms): 182 to 272 s each on 16 vCPUs (AMD EPYC).", "optB88-vdW single point on a slab in our DFT code, with a search for lower electronic states, 2 runs (90 to 114 atoms): 135 to 248 s each on 16 vCPUs (Intel Xeon).", "RPBE single point on a slab in our DFT code, with a search for lower electronic states, 2 runs (90 to 114 atoms): 86 to 121 s each on 16 vCPUs (AMD EPYC, Intel Xeon).", "searches for saddles and their ends with a learned potential, and not DFT (114 atoms): 30 s on one shared H100.", "rev-vdW-DF2 force constants of an adsorbate by finite differences in our DFT code, 4 runs (114 atoms): 1,131 to 3,439 s each on 16 vCPUs (AMD EPYC, Intel Xeon)."]}